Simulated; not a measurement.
{"formula": "PbYGaCl6", "space_group": "P4_2nm", "property": "Bader charges", "method": {"name": "r²SCAN+rVV10, with Bader's analysis of the density", "program": "our DFT code", "known_error": "In our tests on over 100 crystals, our DFT code's and VASP's mean charges of an element differed by 0.01 e in the median, and by about 0.3 e at most, in perchlorates, where our DFT code's match a calculation with all the electrons."}, "notes": ["A Bader charge is not an oxidation state: in a salt it's usually smaller, and in an alloy it also counts how the atoms share the space.", "Our own script averages the atoms' charges, and gives any maximum of the density on a bond between two like atoms of a non-metal or metalloid to those atoms.", "The values leave out spin–orbit coupling.", "The remaining notes are on the crystal's structure and ground state.", "The gap of a halide in r²SCAN+rVV10 is typically 25 to 35% too narrow, by our tests.", "With spin–orbit coupling a gap in r²SCAN+rVV10 is usually too narrow, so it needn't be nearer the real one than the gap without."], "structure": {"cell": {"a": 6.611, "c": 12.743}, "sites": [["Pb", "2a", 0, 0, 0], ["Y", "2a", 0, 0, 0.3344], ["Ga", "2a", 0, 0, 0.667], ["Cl", "4c", 0.1881, 0.1881, 0.1793], ["Cl", "4c", 0.1927, 0.1927, 0.4866], ["Cl", "4c", 0.2181, 0.2181, 0.8385]], "relaxed_in": "r²SCAN+rVV10", "starting_structure": "a calculated one from the Alexandria database"}, "values": {"mean_charges_e": {"Pb": 1.37, "Y": 2.18, "Ga": 0.78, "Cl": -0.72}, "mean_basin_volumes_Å3": {"Pb": 24.5, "Y": 14.1, "Ga": 23.2, "Cl": 34.9}}, "ground_state": {"method": "r²SCAN+rVV10", "program": "our DFT code", "energy_above_hull_meV_per_atom": 94, "magnetic_order": "none"}, "notes_on_the_results": {"notes": ["The basins leave out 3% of the cell, where the density is under 0.001 electrons per bohr³."]}, "run_times": {"this_property": ["Our DFT code, r²SCAN+rVV10 single point with Bader charges (18 atoms, 64 k-points): 59 s on 4 vCPUs (Intel Xeon)."]}}